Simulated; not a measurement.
{"formula": "PtSe4", "space_group": "P2_1/c", "property": "lattice thermal conductivity", "of": {"temperature_K": 600}, "method": {"name": "the phonons' Boltzmann equation with three-phonon, four-phonon and isotope scattering but none by electrons, and wave-like tunnelling between branches, on forces from r²SCAN+rVV10", "program": "The DFT code, phono3py 4.13 and FourPhonon 1.3, with our own scripts for the force constants", "known_error": "In our test on six metals, against the lattice's part in published calculations that have the electrons' scattering, three came within 15% and three were about 2 to 4 times too high, and four carbides and nitrides that we checked for their high values were 4 to 9 times too high."}, "notes": ["The conductivity is a mean over directions, for the perfect lattice as it is at 0 K, whether or not that survives to this temperature.", "The force constants were fitted to the forces in 142 randomly displaced supercells, without the long-range forces of Born charges, which need a gap.", "Across weak bonds the value is the least sure: in three layered crystals, other random supercells moved it by 11 to 24%, and the ratio of the best direction to the worst by up to 37%.", "The strongest bonds set the cubic forces' share, which says little of a loosely held atom.", "The carriers' medians are weighted by the heat that each mode carries, and that of the free path needn't be the product of the other two. These medians follow whichever modes still carry the heat, so more scattering can raise them.", "The carriers' speed along a direction is only its part that way, and the figures that name no direction are of the mean.", "Branches are counted from the lowest at each wavevector.", "The phonons' mesh has 891 wavevectors, and a listed mode's share of the heat is that of all its equivalent wavevectors together. The modes nearest Γ also stand for the longer waves that the mesh misses, so their shares, and those of the lowest frequencies, depend on the mesh.", "Tunnelling between branches is in the conductivity, and is left out of the shares of the heat and of the medians.", "An element's sites are numbered in the order in which the structure lists them.", "The heat capacity and the diffusivity too are the vibrations' alone.", "The supercells' electrons are smeared by 0.2 eV, which weakens any anomaly that comes from the Fermi surface.", "Wavevectors q are in the reciprocal axes of the conventional cell.", "The values leave out spin–orbit coupling."], "caution": "Some of these results are doubtful; see the notes after them.", "structure": {"cell": {"a": 6.639, "b": 4.978, "c": 6.886, "beta": 91.82}, "sites": [["Pt", "2a", 0, 0, 0], ["Se", "4e", 0.2007, 0.1945, 0.2816], ["Se", "4e", 0.2866, 0.6763, 0.9822]], "relaxed_in": "r²SCAN+rVV10", "starting_structure": "a calculated one from the Alexandria database"}, "values": {"conductivity_W_per_m_K": 2.6, "conductivity_by_axis_W_per_m_K": {"a": 0.67, "b": 4.2, "c": 3.0}, "isotopically_pure_conductivity_W_per_m_K": 2.6, "conductivity_in_100_nm_grains_W_per_m_K": 1.9, "conductivity_by_axis_within_one_100_nm_grain_W_per_m_K": {"a": 0.44, "b": 3.0, "c": 2.3}, "frequency_below_which_heat_is_carried_in_100_nm_grains_cm-1": {"50%": 43, "90%": 118}, "percent_of_heat_by_the_lowest_three_branches_in_100_nm_grains": 77, "lattice_thermal_diffusivity_mm2_per_s": 1.5, "isochoric_heat_capacity_MJ_per_m3_K": 1.8, "heat_carriers": {"median_free_path_nm": 29, "median_speed_km_per_s": 2.0, "median_lifetime_ps": 12, "percent_of_heat_capacity_that_carries_half_the_heat": 1.5}, "heat_carriers_along_the_best_direction": {"median_speed_km_per_s": 1.9, "median_lifetime_ps": 11, "percent_of_heat_capacity_that_carries_half_the_heat": 0.89}, "heat_carriers_along_the_worst_direction": {"median_speed_km_per_s": 1.4, "median_lifetime_ps": 25, "percent_of_heat_capacity_that_carries_half_the_heat": 0.11}, "frequency_below_which_heat_is_carried_cm-1": {"50%": 35, "90%": 105}, "percent_of_heat_by_frequency_cm-1": {"0 to 20": 19, "20 to 40": 37, "40 to 60": 24, "60 to 80": 6, "80 to 100": 4, "100 to 120": 4, "120 to 140": 2, "over 140": 5}, "percent_of_heat_by_branch": {"1": 28, "2": 27, "3": 28, "4": 2, "5": 1, "6": 1, "7 to 30": 14}, "modes_that_carry_the_most_heat": [{"branch": 3, "at": "q = (1/9, 1/11, 0)", "equivalent_wavevectors": 4, "frequency_cm-1": 24, "speed_km_per_s": 3.6, "lifetime_ps": 44, "percent_of_heat": 3.0}, {"branch": 3, "at": "q = (0, 1/11, 0)", "equivalent_wavevectors": 2, "frequency_cm-1": 24, "speed_km_per_s": 3.8, "lifetime_ps": 58, "percent_of_heat": 2.8}, {"branch": 2, "at": "q = (0, 1/11, 1/9)", "equivalent_wavevectors": 4, "frequency_cm-1": 18, "speed_km_per_s": 2.2, "lifetime_ps": 49, "percent_of_heat": 1.3}, {"branch": 3, "at": "q = (1/9, 0, 0)", "equivalent_wavevectors": 2, "frequency_cm-1": 14, "speed_km_per_s": 2.5, "lifetime_ps": 65, "percent_of_heat": 1.1}, {"branch": 2, "at": "q = (1/3, 1/11, 0)", "equivalent_wavevectors": 4, "frequency_cm-1": 23, "speed_km_per_s": 3.2, "lifetime_ps": 28, "percent_of_heat": 1.1}, {"branch": 3, "at": "q = (0, 0, 1/9)", "equivalent_wavevectors": 2, "frequency_cm-1": 19, "speed_km_per_s": 3.5, "lifetime_ps": 31, "percent_of_heat": 1.1}, {"branch": 1, "at": "q = (1/9, 1/11, 0)", "equivalent_wavevectors": 4, "frequency_cm-1": 14, "speed_km_per_s": 2.0, "lifetime_ps": 46, "percent_of_heat": 1.0}, {"branch": 2, "at": "q = (4/9, 1/11, 0)", "equivalent_wavevectors": 4, "frequency_cm-1": 23, "speed_km_per_s": 3.2, "lifetime_ps": 26, "percent_of_heat": 1.0}], "heat_capacity_weighted_anharmonic_linewidth_percent_of_frequency": 2.0, "cubic_forces_at_classical_thermal_displacements_percent_of_harmonic": 23, "four_phonon_percent_of_heat_carrying_phonons_scattering": 12, "tunnelling_percent_of_conductivity": 4}, "ground_state": {"method": "r²SCAN+rVV10", "program": "dft", "energy_above_hull_meV_per_atom": 64, "magnetic_order": "none"}, "notes_on_the_results": {"notes": ["In r²SCAN+rVV10 the crystal has no gap, or one of under 0.1 eV. Heat that electrons carry, which is most of a good metal's, is left out, and so is their scattering of phonons. In our test, InAs, InSb and black phosphorus, whose calculated gaps are under 0.1 eV, came within 13% of their measured conductivities. Cu, TiC and θ-TaN came within 15% of the lattice's part in published calculations that have that scattering, but W was 4 times as high. Al was about 2 to 3.5 times as high as published even without it. TiN, HfN, TaC and NbC, which were checked for their high values, were 4 to 9 times as high as published lattice parts.", "The conductivity would be 15% higher without four-phonon scattering, and 1% lower in the relaxation-time approximation.", "Our own correction for the longest sound waves, which phono3py's mesh samples poorly, gives 9% of the conductivity.", "The grains' walls are taken to scatter every phonon. The conductivity in grains includes 0.10 W/(m K) of tunnelling, which was calculated again with the walls' scattering added to the modes' widths. The values by axis within one grain include tunnelling.", "Tunnelling isn't calculated again for the mean values without four-phonon scattering and with one isotope of each element, but is held at 0.10 W/(m K).", "By the fitted force constants, the lowest optical mode at Γ is 70 cm⁻¹, with 100% of its kinetic energy on Se (95% on Se2); and the lowest mode of the waves that double the cell, at q = (1/2, 0, 0), is 9 cm⁻¹, moving the atoms mostly along b, with 62% of its kinetic energy on Se (31% on Se1 and 31% on Se2) and 38% on Pt. Under 40 cm⁻¹ the fit can be off by tens of cm⁻¹, and can hide a weak instability. A mode can be low because its atoms are heavy, so these shares needn't show which atom is held most loosely.", "In its harmonic spectrum, by frozen waves, a mode at Γ or on the zone's boundary is too soft, beside the calculation's noise, to be sure of its frequency or that it's real."]}, "run_times": {"this_property": ["Drawing of randomly displaced supercells: 2 s on 4 vCPUs (AMD EPYC).", "r²SCAN+rVV10 single point, 146 runs: from 15 s (30 atoms, 24 k-points) to 58 s (50 atoms, 18 k-points) on 16 vCPUs, summing to 73 min.", "phono3py and FourPhonon, phonon Boltzmann transport with three-phonon scattering and randomly sampled four-phonon processes, after a fit of force constants to given forces (10 atoms, 891 three-phonon q-points): 4.9 min on 16 vCPUs (Intel Xeon).", "Together these used 21 vCPU-hours."]}}